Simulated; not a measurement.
{"formula": "AgMg3Cl8", "space_group": "C2/m", "property": "refractive index and optical absorption", "method": {"name": "r²SCAN+rVV10 by independent particles, moved to HSE06's gap, without excitons, local fields, phonons or spin–orbit coupling", "program": "dft", "known_error": "We have no test on magnets, and in our tests on 54 other crystals with direct gaps over 1.2 eV, it missed the refractive index measured below the gap by 3% on average."}, "notes": ["The onsets share the error of HSE06's gap. We have no test on such magnets, and in our tests on 44 magnetic insulators of 3d metals HSE06 missed the measured gap by 0.7 eV on average.", "The remaining notes are on the crystal's structure and ground state.", "Without a U, the gap in r²SCAN+rVV10 of a compound with moments on an open d shell can be several times too narrow.", "r²SCAN+rVV10 can choose the wrong magnetic order, or give one to a crystal that really has none."], "caution": "Some of these results are doubtful; see the notes after them.", "structure": {"cell": {"a": 12.928, "b": 7.194, "c": 7.126, "beta": 125.44}, "sites": [["Ag", "2a", 0, 0, 0], ["Mg", "2b", 0, 0.5, 0], ["Mg", "4e", 0.25, 0.25, 0], ["Cl", "4i", 0.2662, 0, 0.2484], ["Cl", "4i", 0.261, 0, 0.7645], ["Cl", "8j", 0.0074, 0.2482, 0.7649]], "relaxed_in": "r²SCAN+rVV10", "starting_structure": "a calculated one from the Alexandria database"}, "values": {"refractive_index_at_long_wavelengths": 2.02, "electronic_permittivity": 4.07, "refractive_index_at_589_nm": 1.42, "refractive_index_at_589_nm_by_polarisation": {"at 32° from b": 1.38, "at 32° from a": 1.32, "at 46° from c": 1.62}, "birefringence_at_long_wavelengths": 0.318, "birefringence_at_589_nm": 0.299, "abbe_number": null, "onset_of_direct_absorption_at_1_per_μm_eV": 1.44, "onset_above_band_gap_eV": 0.06, "onset_of_direct_absorption_at_10_per_μm_eV": 1.53, "direct_absorption_at_589_nm_per_μm": 6.4, "efficiency_of_an_ideal_solar_cell_0.5_μm_thick_by_direct_absorption_percent": 29.6}, "ground_state": {"method": "r²SCAN+rVV10", "program": "dft", "energy_above_hull_meV_per_atom": 18, "magnetic_order": "antiferromagnetic"}, "notes_on_the_results": {"notes": ["Every transition is moved up by 0.92 eV, which makes the least direct gap 1.44 eV, as in HSE06. The band gap in HSE06 is 1.37 eV, and without phonons nothing is absorbed between the two.", "The transition across r²SCAN+rVV10's least direct gap is weak: its Kane energy 2|p|²/m is 0.02 eV, as a mean over polarisations. No transition at that point up to 3.0 eV higher has a mean Kane energy of 1 eV. But absorption is strong just above that gap, so the transition across the least direct gap doesn't describe the edge.", "The polarisations' onsets lie close together: their spread, from where one reaches 1 per μm to where all do, is 0.02 eV.", "Up to 8 eV, the mean ε₂, smoothed by 0.1 eV, has peaks of 3.3 at 1.6 eV, 1.6 at 2.7 eV and 1.5 at 3.5 eV.", "Light of 589 nm lies above the direct gap, so the index there is the real part of a complex one, which we haven't tested and which can change fast with the wavelength. The mean index rises by 0.3293 from 656 to 486 nm, for an Abbe number of 1.3, which doesn't count, since the crystal absorbs at or near those wavelengths.", "Sunlight (AM1.5G) offers 33.9 mA/cm² above the band gap of 1.37 eV, of which a film 500 nm thick on a mirror, with no reflection at its front, absorbs 29.9 by direct transitions. With only the radiative loss of a perfect absorber with that gap, a film's efficiency would be 29.6%. That is as uncertain as the absorption near the edge.", "The shift exceeds the gap that it corrects, so the strength of the absorption near the edge is uncertain. Where that absorption is strong, the index is uncertain too, even at long wavelengths. In a magnet one shift for all transitions is crude, and those within an ion's own shell, which colour many such crystals, are missing. Local fields would lower the index and the absorption most for light polarised perpendicular to its layers. In our tests on four layered semiconductors, that index less the one within the layers was 0.2 to 0.6 too high, so a large birefringence may be half the real one, and a small one many times too small or of the wrong sign.", "The remaining notes are on the crystal's structure and ground state.", "Against the structure on which the magnetic orders were first compared, the lowest one's relaxation strains the crystal by up to 2.2% and shifts atoms by up to 0.12 Å."]}, "run_times": {"this_property": ["HSE06 single point with band energies (24 atoms, 18 k-points, bands at 10 k-points, spin-polarised): 76 s on 32 vCPUs (Intel Xeon).", "r²SCAN+rVV10 single point with independent-particle optics (24 atoms, 192 k-points, 206 bands, k·p interpolation between the k-points, spin-polarised): 3.8 min on 16 vCPUs (AMD EPYC).", "r²SCAN+rVV10 single point with independent-particle optics (24 atoms, 192 k-points, 1 k-point for the optics, 35 empty bands, spin-polarised): 3.2 min on 16 vCPUs (Intel Xeon).", "Together these used 2.5 vCPU-hours."]}}